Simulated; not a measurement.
{"formula": "V2Pd8Al", "space_group": "C2/m", "property": "Bader charges", "method": {"name": "r²SCAN, with Bader's analysis of the density", "program": "our DFT code", "known_error": "In our tests on over 100 crystals, our DFT code's and VASP's mean charges of an element differed by 0.01 e in the median, and by about 0.3 e at most, in perchlorates, where our DFT code's match a calculation with all the electrons."}, "notes": ["A Bader charge is not an oxidation state: in a salt it's usually smaller, and in an alloy it also counts how the atoms share the space.", "Our own script averages the atoms' charges, and gives any maximum of the density on a bond between two like atoms of a non-metal or metalloid to those atoms.", "Electrons between the atoms, as in an electride, count as an atom's unless the density has a maximum there.", "The remaining notes are on the crystal's structure and ground state.", "A non-collinear magnetic order, of which none was calculated, may be lower.", "r²SCAN can give a metal moments that are too large, or that the real one lacks, and can choose the wrong order."], "values": {"mean_charges_e": {"V": 1.19, "Pd": -0.51, "Al": 1.74}, "mean_basin_volumes_Å3": {"V": 10.2, "Pd": 16.6, "Al": 7.3}}, "structure": {"cell": {"a": 13.897, "b": 3.929, "c": 6.074, "beta": 104.47}, "sites": [["V", "4i", 0.2762, 0, 0.3545], ["Pd", "4i", 0.0963, 0, 0.458], ["Pd", "4i", 0.1787, 0, 0.9184], ["Pd", "4i", 0.3549, 0, 0.801], ["Pd", "4i", 0.4568, 0, 0.2621], ["Al", "2a", 0, 0, 0]], "relaxed_in": "r²SCAN", "starting_structure": "a calculated one from the Alexandria database"}, "ground_state": {"method": "r²SCAN", "program": "our DFT code", "energy_above_hull_meV_per_atom": 49, "magnetic_order": "antiferromagnetic"}, "run_times": {"this_property": ["Our DFT code, r²SCAN single point with Bader charges (22 atoms, 320 k-points, spin-polarised): 6.1 min on 16 vCPUs (Intel Xeon)."]}}